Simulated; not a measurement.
{"property": "XPS core-level shifts at a defect", "host": "α-Al₂O₃", "formula": "Al2O3", "space_group": "R-3c", "defect": "Hf on a site of Al", "symbol": "Hf_Al(-1)", "charge": -1, "series": ["Core-level shifts of Hf in α-Al₂O₃", "Core-level shifts of the host's atoms around a guest on a site of Al in α-Al₂O₃"], "method": "Every value is calculated by DFT, and not measured, in the plane-wave PAW program VASP 6.6.1. The cell has 190 sites, on a lattice from r²SCAN in our DFT code, with one mean-value k-point, a cutoff of 410 eV and the PAW files Al_GW, Hf_sv_GW and O. The start is the lowest state of this charge in an earlier search of many sites, shapes and spins, in r²SCAN and HSE06. Its relaxation is in the meta-GGA r²SCAN, as a closed shell. That state's bonds, charges and core levels are used to choose at most three atoms, within 5.5 Å of the defect. On that structure, r²SCAN, the screened hybrid HSE06 and the GGA PBEsol give each one's binding energy as the difference of two total energies (ΔSCF), without and with a whole core hole. Its electron leaves the cell, the valence electrons relax, and the atoms and the other core electrons are held. The hole has no spin, and there is no spin–orbit coupling. Such an energy holds a constant of the PAW file, so only its shift is given, from a reference in the same supercell. Our own code aligns each cell with the perfect one by its far atoms' core levels, and takes out the potential of a charged defect's images, as Kumagai and Oba's point charges (Phys. Rev. B 89, 195205) in the crystal's calculated static permittivity. Bader charges are from critic2, with the smooth valence density summed in the whole density's basins, so they can differ from all-electron ones. The warm-ups start from neutral atoms' density, which in a charged cell draws a harmless warning from VASP's mixer (BRMIX).", "definitions": "A positive shift is to a higher binding energy. It's that between two peaks of one sample, with one Fermi level, in the limit of few defects. A defect that moves the Fermi level also moves all the peaks together, which isn't counted. A charged defect's own potential is counted, with no screening by free carriers or by a nearby defect of the other sign. The initial-state part is from the Kohn–Sham core level in the ground state, and the screening part is the rest, which is negative where the electrons screen the hole better than at the reference. The final state is the one that an SCF with a closed shell reached, and there are no satellites, widths or intensities. Few atoms lie beside a dilute defect, so a shift doesn't show that its peak could be seen. A small v is a vacancy.", "lab_check": "This method missed its lab check, whose mark was a mean miss of 25%. On 36 shifts of a host's atom with one or two known bonds changed, r²SCAN's mean miss was 0.63 eV, or 56% of the measured shifts' mean size (59% in HSE06 and 52% in PBEsol). Of the 34 that were measured at 0.3 eV or more, it gave 33 the right sign and 1 almost no shift, but it gave the smaller shift of Si–H in silicon the wrong sign. All are lines of O, C, Si, Ge or As, so no metal's line was checked, and none was measured at a lone defect in a bulk crystal. They are of the same bond at a surface, at an interface or in a film, where its strain, screening and charge differ. Our shift was too large in 13 of the 14 where our defect was charged (mostly O–H), and too small in 15 of the 22 where it was neutral. On 6 shifts between two forms of a guest, mostly in heavily doped or implanted samples, r²SCAN's mean miss was 2.55 eV (89%), with every sign right. Most of that miss is from two shifts in SiO₂ between forms of opposite charge, which it made about 2.5 times too large.", "known_error": "In our tests in r²SCAN, a cell about twice as large moved 35 shifts at 16 charged defects by a mean 0.02 eV (1.5% of their mean size) and at most 0.08, and 12 shifts at 6 neutral ones by a mean 0.04 eV (6%) and at most 0.15, at a deep defect in silicon. A cutoff of 600 eV with harder PAW files for the light elements moved 20 shifts by a mean 0.01 eV (0.7%). Like atoms' core levels in the perfect cells differ by up to 0.04 eV, and mostly by under 0.01, so a shift of under 0.1 eV means little. Searching 61 defects again, with three times the random moves, found a lower state at 7 of their 183 stable charges (4%).", "notes": ["In our tests on a few gas molecules, this PAW file for Hf, with its frozen core, made Hf 4f shifts from the HfO₂ molecule's line about 0.3 eV (19%) larger than all-electron ΔSCF's in PySCF.", "In our tests on a few gas molecules, the frozen core of this PAW file for Al put two Al 2p shifts a mean 0.15 eV (12%) off all-electron ΔSCF's in PySCF."], "lines": [{"line": "Hf 4f", "atom": "Hf1", "which": "the defect's own Hf", "neighbours_in_r²SCAN": "6 O at 2.03 to 2.22 Å", "Bader_charge_in_r²SCAN_e": 1.58, "against": "the line of Hf_Al(+1) in the same crystal", "shift_eV": {"r²SCAN": -2.91, "HSE06": -2.96, "PBEsol": -2.62}, "agreement_between_methods": "The three methods agree on the sign. They span 0.34 eV, or 12% of their mean size.", "parts_in_r²SCAN_eV": {"initial_state": -2.5, "screening": -0.41}, "alignment_and_images_included_in_r²SCAN_eV": -0.63, "reference_sites_in_r²SCAN": [{"neighbours": "6 O at 1.97 to 2.12 Å", "Bader_charge_e": 2.6}]}, {"line": "Al 2p", "atom": "Al8", "which": "the Al whose bonds the defect changes most, or one of several such, which is on or near a site of its own, 2.7 Å from the nearest part of the defect", "neighbours_in_r²SCAN": "3 O at 1.81 Å", "Bader_charge_in_r²SCAN_e": 2.23, "against": "the line of Al in the perfect crystal", "shift_eV": {"r²SCAN": -2.01, "HSE06": -1.93, "PBEsol": -1.84}, "agreement_between_methods": "The three methods agree on the sign. They span 0.17 eV, or 9% of their mean size.", "parts_in_r²SCAN_eV": {"initial_state": -1.52, "screening": -0.49}, "alignment_and_images_included_in_r²SCAN_eV": -0.19, "reference_sites_in_r²SCAN": [{"neighbours": "6 O at 1.86 to 1.97 Å", "Bader_charge_e": 2.51}]}, {"line": "O 1s", "atom": "O7", "which": "the O whose bonds the defect changes most, or one of several such, which is on or near a site of its own, 2.2 Å from the nearest part of the defect", "neighbours_in_r²SCAN": "3 Al at 1.85 to 1.99 Å and 1 Hf at 2.22 Å", "Bader_charge_in_r²SCAN_e": -1.62, "against": "the line of O in the perfect crystal", "shift_eV": {"r²SCAN": -0.52, "HSE06": -0.5, "PBEsol": -0.5}, "agreement_between_methods": "The three methods agree on the sign. They span 0.02 eV, or 4% of their mean size.", "parts_in_r²SCAN_eV": {"initial_state": -0.3, "screening": -0.22}, "alignment_and_images_included_in_r²SCAN_eV": -0.2, "reference_sites_in_r²SCAN": [{"neighbours": "4 Al at 1.86 to 1.97 Å", "Bader_charge_e": -1.67}]}], "structure_in_r²SCAN": {"shape": "One Hf lies on a 6-fold site of Al, with 6 O at 2.03 to 2.22 Å. Of the host's other atoms, these have drawn apart: O–Al from 1.97 to 2.79 Å, Al–O from 1.97 to 2.79 Å and Al–O from 1.97 to 2.79 Å.", "largest_force_eV_per_Å": 0.02, "triplet_above_the_closed_shell_at_this_structure_and_k_point_eV": 1.37, "nearest_and_most_shifted_atoms": {"columns": "atom, x, y and z (Å from the defect's middle), Bader charge (e), and initial-state shift (eV; Al 2p, Hf 4f and O 1s) from its own site in the perfect crystal, or for one of the defect's own atoms from its reference", "rows": ["Hf1 0.000 0.000 0.000 +1.58 -2.50", "O2 -0.885 1.737 0.559 -1.58 -0.17", "O3 -1.061 -1.635 0.559 -1.58 -0.18", "O4 1.947 -0.103 0.558 -1.58 -0.18", "O5 0.740 1.346 -1.604 -1.62 -0.30", "O6 -1.536 -0.033 -1.604 -1.62 -0.30", "O7 0.796 -1.314 -1.604 -1.62 -0.30", "Al8 0.000 0.000 2.661 +2.23 -1.52", "Al9 0.000 0.000 -2.864 +2.51 -0.19", "Al10 -0.015 2.823 -0.768 +2.51 -0.19", "Al11 -2.438 -1.425 -0.768 +2.51 -0.19", "Al12 2.453 -1.400 -0.769 +2.51 -0.19", "O13 1.452 2.749 0.586 -1.68 -0.10", "O14 -3.107 -0.118 0.586 -1.68 -0.11", "O15 1.656 -2.632 0.586 -1.68 -0.11", "Al16 2.459 1.430 1.479 +2.51 -0.16", "Al17 -2.324 1.351 4.147 +2.51 -0.43", "Al18 2.333 1.337 4.147 +2.51 -0.42", "Al19 -0.008 -2.689 4.147 +2.51 -0.43", "O20 1.527 -0.004 5.001 -1.65 -1.21", "O21 -0.761 1.324 5.001 -1.65 -1.22", "O22 -0.766 -1.321 5.002 -1.65 -1.22"]}, "references": {"Hf_Al(+1)": "One Hf lies on a 6-fold site of Al, with 6 O at 1.97 to 2.12 Å."}, "primitive_cell_Å": ["-4.7596 0.0000 0.0000", "2.3798 -4.1219 0.0000", "-2.3798 1.3740 4.3321"], "supercell_matrix": [[-2, -3, -1], [0, 2, -1], [3, 0, -1]], "nearest_image_Å": 12.7}, "run_times": ["r²SCAN relaxation in VASP, with core levels and a triplet's single point, 2 runs (190 atoms): 558 to 623 s each on 16 vCPUs (AMD EPYC).", "r²SCAN relaxation of the perfect cell in VASP, with core levels and Bader charges (190 atoms): 284 s on 16 vCPUs (AMD EPYC).", "r²SCAN single point in VASP, and its Bader charges in critic2, 3 runs (190 atoms): 226 to 267 s each on 16 vCPUs (AMD EPYC).", "r²SCAN single points without a core hole and with each, in VASP, from a semilocal warm-up, 4 runs (190 atoms): 305 to 742 s each on 16 vCPUs (AMD EPYC, Intel Xeon).", "HSE06 single point without a core hole, in VASP, from a semilocal warm-up, 3 runs (190 atoms): 798 to 1,500 s each on 16 vCPUs (AMD EPYC).", "HSE06 single point with a core hole, in VASP, from a semilocal warm-up, 6 runs (190 atoms): 1,085 to 1,658 s each on 16 vCPUs (AMD EPYC, Intel Xeon).", "PBEsol single points without a core hole and with each, in VASP, from a semilocal warm-up, 4 runs (190 atoms): 177 to 475 s each on 16 vCPUs (AMD EPYC, Intel Xeon).", "PBEsol single point without a core hole, in VASP, from a semilocal warm-up (190 atoms): 63 s on 16 vCPUs (Intel Xeon)."]}